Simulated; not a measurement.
{"step": "CH* → C* + H*", "face": "MnP-type RhSi(011)", "about": "Part of a network of reactions for the thermal atomic layer deposition of RhSi on itself. The slab was cut from the crystal at rev-vdW-DF2's lattice (a = 5.570, b = 3.107, c = 6.393 Å), and is 7.0 Å thick, with its lowest 50% of atoms held and Si outermost. In rev-vdW-DF2 it had the lowest surface energy of 38 endings of 9 low-index faces that aren't polar, each in its smallest cell, at chemical potentials midway between those of the film's equilibria with its two neighbouring solids. In rev-vdW-DF2's tests of this slab with Cl, CO and an adatom, a finer k-mesh than the energies' moved an energy of adsorption by up to 0.02 eV (1.2%), and more held layers by 0.05 eV (3.8%), where the percentages are of those energies' mean size. The film is taken to be this form of the crystal, though it may grow in another, or be amorphous.", "method": "Plane-wave PAW DFT in our DFT code. rev-vdW-DF2 made the structures and vibrations, from starts that learned potentials proposed, and r²SCAN+rVV10, optB88-vdW and RPBE are single points on those structures. optB88-vdW is close kin to rev-vdW-DF2, so their agreement shows little, and RPBE has no dispersion, so it binds large fragments too weakly. A star marks what is adsorbed. Each fragment is alone in its cell on a clean face, where a film that grows is crowded and rough. Energies are electronic, with no zero-point energy unless they say so. The slab is Rh48Si48, with its lowest 48 atoms held, in a cell of 1.58 nm² by 22.5 Å, with a dipole correction. Its k-mesh is 2×2 shifted for structures and 2×2 shifted for energies, which are extrapolated from a Gaussian smearing of 0.2 eV. Each energy had a search for lower electronic states. rev-vdW-DF2's also tested for a magnet, and the other methods have spin only where it found one. Wavenumbers are with the slab held still, so by the reduced mass the stretch of a bond to one of its atoms is too low, by up to about half where that atom is much the lighter. Reactants and products are each at their lowest found, and apart, from runs that aren't among those timed here. Atoms count as bonded within 1.22 times the sum of their covalent radii plus 0.1 Å, and hollows of different stacking aren't told apart.", "search": "The learned potential PET-MAD began 18 scans and 40 guesses with the bonds half made, and refined the lowest, which it also tried at 24 other places. Another learned potential climbed from 32 copies of the lowest tops. DFT tried 2 of the lowest paths, and a lower one may exist. Moves between sites and conformers are taken to be faster than the step. One calculator jumped between all these structures, which is the likely cause of any warning on its trajectory's energy.", "known_errors": ["Against 15 barriers of small molecules on Ru, Rh, Ir and NiAl, derived from measurements (three are those of functionals that match molecular beams, one of them RPBE), the mean absolute error was 0.41 eV (46% of the mean size) in rev-vdW-DF2, 0.50 (55%) in r²SCAN+rVV10, 0.35 (39%) in optB88-vdW and 0.16 (18%) in RPBE. On average rev-vdW-DF2 put the 7 from the gas 0.56 eV (77%) too low, the 5 splittings on the surface 0.29 eV (31%) too low and the 3 recombinations 0.28 eV (22%) too high. In rev-vdW-DF2, 29 differences between them of over 0.2 eV (0.87 on average) were 58% off, and 86% had the right sign. So rev-vdW-DF2 missed our pass mark (0.2 eV and 25%, with differences under 50% off and 85% right in sign). RPBE met it. Trends between faces are barely tested. No measured case had a halogen, a precursor or a large ligand, or was on Mo or a silicide.", "A random 162 steps were searched again on PET-MAD alone, about three times as hard and from another seed. In rev-vdW-DF2 its top was over 0.1 eV lower (about 14% of a typical barrier) in 24, and that much higher in 11. Only 10 of the lower ones were converged saddles that lead to the products, and those were at most 0.5 eV lower.", "As a test of the program alone, VASP made r²SCAN+rVV10 single points on the same structures for 1099 steps of smaller fragments without spin. Its barriers differed from our DFT code's by a mean 0.004 eV (0.6% of their mean size), and by at most 0.03."], "outcome": "The top is a saddle that was converged on DFT's forces, with a negative curvature along its mode. DFT relaxations from its two sides gave the structures before and after it. Those could stop at 0.05 eV/Å, so either may be a shelf and no true minimum.", "top_above_the_reactants_eV": {"rev-vdW-DF2": 1.45, "r²SCAN+rVV10": 1.54, "optB88-vdW": 1.43, "RPBE": 1.49, "range": "0.11 eV, 7% of their mean size (0.11 eV without RPBE)"}, "reaction_energy_eV": {"rev-vdW-DF2": 0.65, "r²SCAN+rVV10": 0.66, "optB88-vdW": 0.55, "RPBE": 0.62, "range": "0.11 eV, 18% of their mean size (0.11 eV without RPBE)", "signs": "agree"}, "rates": {"about": "By transition-state theory, at kT/h over the highest in free energy of the top and the two sides, with no tunnelling, diffusion or count of equivalent paths. Where two fragments meet, a constant is per site, and is to be multiplied by both coverages. The adsorbate's atoms vibrate harmonically on a rigid slab, with imaginary modes and those under 50 cm⁻¹ raised to that, which understates the entropy of what is loosely bound.", "°C": [200, 300, 400], "forward": {"rev-vdW-DF2_zero_point_change_to_the_top_eV": -0.13, "rev-vdW-DF2_prefactor_over_the_top_at_300_°C_per_s": "1.0e+13", "log10_rate_constant_per_s": {"rev-vdW-DF2": [-1.1, 1.4, 3.2], "r²SCAN+rVV10": [-2.2, 0.5, 2.4], "optB88-vdW": [-0.9, 1.6, 3.3], "RPBE": [-1.6, 1.0, 2.8], "range": [1.3, 1.1, 0.9], "range_without_RPBE": [1.3, 1.1, 0.9]}}, "backward": {"rev-vdW-DF2_zero_point_change_to_the_top_eV": -0.06, "rev-vdW-DF2_prefactor_over_the_top_at_300_°C_per_s": "1.1e+13", "log10_rate_constant_per_s": {"rev-vdW-DF2": [5.2, 6.6, 7.6], "r²SCAN+rVV10": [4.3, 5.8, 7.0], "optB88-vdW": [4.3, 5.9, 7.0], "RPBE": [4.4, 5.9, 7.0], "range": [0.9, 0.8, 0.6], "range_without_RPBE": [0.9, 0.8, 0.6]}}}, "in_rev-vdW-DF2": {"apart": {"CH*": "C to 2 Rh and 2 Si", "C*": "C to 2 Rh and 2 Si", "H*": "H to 1 Si"}, "along_the_path": {"before": {"eV_against_the_top_on_the_structures_mesh": -1.44, "parting_C1–H2_Å": 1.1, "bonded": "C to 2 Rh and 2 Si"}, "top": {"eV_against_the_top_on_the_structures_mesh": 0.0, "parting_C1–H2_Å": 1.65, "bonded": "C to 2 Rh and 2 Si; H to 1 Rh"}, "after": {"eV_against_the_top_on_the_structures_mesh": -0.5, "parting_C1–H2_Å": 2.75, "bonded": "C to 2 Rh and 2 Si; H to 2 Rh"}}, "at_the_top": {"bonds_to_the_slab_Å": {"C1–Si(s)": [1.88, 1.9], "C1–Rh(s)": [2.22, 2.23], "H2–Rh(s)": [1.64]}, "bader_charge_e": -1.48, "bader_charges_e": {"C1": -1.51, "H2": 0.03}, "work_function_eV": {"clean": 4.84, "with_it": 4.89}, "d_band_centre_of_the_bonded_atoms_when_clean_eV": -2.06, "largest_move_of_a_slab_atom_Å": 0.34, "wavenumbers_cm-1": "866i 279 453 498 664 1746", "structure_Å": "C1 0.00 0.00 0.91; H2 -1.25 1.05 0.71; Rh(s) -0.91 0.95 -0.89; Rh(s) 1.08 -1.06 -0.71; Si(s) 1.32 1.20 0.25; Si(s) -1.07 -1.42 0.32"}}, "run_times": ["a search for a fragment's poses with the learned potential PET-MAD (98 atoms): 103 s on 16 vCPUs (AMD EPYC).", "a search for a step's saddles with the learned potential PET-MAD (98 atoms): 450 s on 16 vCPUs (AMD EPYC).", "rev-vdW-DF2 search for a saddle and its ends in our DFT code, with the learned potential PET-MAD choosing the steps (98 atoms): 1,905 s on 16 vCPUs (Intel Xeon).", "rev-vdW-DF2 relaxation of a slab in our DFT code (96 atoms): 34 s on 16 vCPUs (AMD EPYC).", "rev-vdW-DF2 single point on a slab in our DFT code, with a search for lower electronic states, 3 runs (96 to 98 atoms): 20 to 224 s each on 16 vCPUs (AMD EPYC).", "r²SCAN+rVV10 single point on a slab in our DFT code, with a search for lower electronic states, 2 runs (96 to 98 atoms): 98 to 135 s each on 16 vCPUs (AMD EPYC).", "optB88-vdW single point on a slab in our DFT code, with a search for lower electronic states, 2 runs (96 to 98 atoms): 34 to 45 s each on 16 vCPUs (AMD EPYC).", "RPBE single point on a slab in our DFT code, with a search for lower electronic states, 2 runs (96 to 98 atoms): 19 to 80 s each on 16 vCPUs (AMD EPYC, Intel Xeon).", "searches for saddles and their ends with a learned potential, and not DFT (98 atoms): 18 s on one shared H100.", "rev-vdW-DF2 force constants of an adsorbate by finite differences in our DFT code (98 atoms): 178 s on 16 vCPUs (AMD EPYC)."]}